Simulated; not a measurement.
{"series": "The intrinsic stacking fault on (1 1 1) in fcc Al(1−x)Li(x)", "what_changes": "the composition", "about": "These values are gathered from the members' own records, and the series may have further members that aren't given here. A pair of members is compared in the methods that have both. The methods disagree on it if two put it in opposite orders, each by more than any stated margin, and it's otherwise too close to tell if one is within that margin. Signs are counted likewise. A percentage is null where the mean size is within the margin. Agreement between methods doesn't show that they're right.", "quantities": [{"quantity": "the fault's energy, in mJ/m²", "methods_and_checks": ["r²SCAN relaxed a member in our DFT code, with plane waves and PAW, and any other functional is a single point on that structure, scaled to its own volume but for HSE06 and TASK. The changes from the pure host missed their check against six measured alloys, of Cu, Ag, Ni and Ge. All fell, as measured, but five fell too far, and the median error was 91% (19 mJ/m²). In Cu that can take the energy below zero, where the measured ones stay positive. The one semiconductor was GeSi, whose measured change is within its own error. Real alloys needn't be random."], "members": [{"member": "x = 0", "r2SCAN": 160.0, "PBEsol": 127.0, "RPBE": 118.0}, {"member": "x = 0.083", "note": "Its 3 quasirandom cells span 5.4 mJ/m².", "r2SCAN": 143.0, "PBEsol": 128.0, "RPBE": 120.0, "r2SCAN in VASP": 143.0}], "agreement": {"margin": 3.0, "all methods": {"on_each_member's_sign": {"agree": 2, "disagree": 0}, "on_each_pair's_order": {"agree": 0, "disagree": 0, "too_close_to_tell": 1}}, "PBEsol against r2SCAN": {"on_each_member's_sign": {"agree": 2, "disagree": 0}, "on_each_pair's_order": {"agree": 0, "disagree": 0, "too_close_to_tell": 1}, "mean_difference": -24.0, "mean_absolute_difference_as_percent_of_the_mean_size": 15.8, "mean_absolute_difference_in_changes_between_members_as_percent_of_their_mean_size": 105.9}, "RPBE against r2SCAN": {"on_each_member's_sign": {"agree": 2, "disagree": 0}, "on_each_pair's_order": {"agree": 0, "disagree": 0, "too_close_to_tell": 1}, "mean_difference": -32.5, "mean_absolute_difference_as_percent_of_the_mean_size": 21.5, "mean_absolute_difference_in_changes_between_members_as_percent_of_their_mean_size": 111.8}}}]}